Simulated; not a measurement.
{"formula": "Hf4Al2CN", "space_group": "P-3m1", "property": "electric field gradients and quadrupole couplings", "method": {"name": "r²SCAN", "program": "dft", "known_error": "In our tests on 74 crystals, 83 quadrupole couplings of various elements lay typically 10% from the measured ones, and within 25% four times in five, though small ones can be far off."}, "notes": ["The gradients are for atoms at rest. Vzz is the tensor's principal value of largest size. A coupling is the size of eQVzz/h, for the isotope's tabulated quadrupole moment Q (Stone, IAEA, INDC(NDS)-0833, 2021). A site's number counts its element's sites in the structure's order.", "Spin–orbit coupling is left out, which can move the gradients at and beside Hf. In our tests it moved some heavy elements' by next to nothing, and Bi's in Bi₂Se₃ by over half."], "caution": "Some of these results are doubtful; see the notes after them.", "values": {"sites": {"Hf1": {"Vzz_1e21_V_per_m2": 11.4, "asymmetry": 0.0, "isotope": "177Hf", "quadrupole_coupling_size_MHz": 926, "highest_NQR_line_MHz": 198}, "Hf2": {"Vzz_1e21_V_per_m2": 6.43, "asymmetry": 0.0, "isotope": "177Hf", "quadrupole_coupling_size_MHz": 524, "highest_NQR_line_MHz": 112}, "Al": {"Vzz_1e21_V_per_m2": -4.83, "asymmetry": 0.0, "Vzz_axis": "along c", "isotope": "27Al", "quadrupole_coupling_size_MHz": 17.1, "highest_NQR_line_MHz": 5.14}, "C": {"Vzz_1e21_V_per_m2": 0.47, "asymmetry": 0.0}, "N": {"Vzz_1e21_V_per_m2": -0.31, "asymmetry": 0.0, "isotope": "14N", "quadrupole_coupling_size_MHz": 0.152, "highest_NQR_line_MHz": 0.114}}}, "structure": {"cell": {"a": 3.225, "c": 14.264}, "sites": [["Hf", "2d", "1/3", "2/3", 0.0889], ["Hf", "2d", "1/3", "2/3", 0.4119], ["Al", "2d", "1/3", "2/3", 0.7478], ["C", "1a", 0, 0, 0], ["N", "1b", 0, 0, 0.5]], "relaxed_in": "r²SCAN", "starting_structure": "a calculated one, made by putting other elements into a structure from the Materials Project or the Crystallography Open Database and relaxing it with the learned potential PET-OMat"}, "ground_state": {"method": "r²SCAN", "program": "dft", "energy_above_hull_meV_per_atom": 56, "magnetic_order": "none"}, "notes_on_the_results": {"notes": ["By Löwdin's projections, Al's p orbital along the axis of Vzz holds 1.03 electrons, and the two across it 0.65 each on average. These counts move charge from anions to cations, so they compare only between sites with like neighbours, and to about 0.03 electron. In our tests such counts followed large changes of a gradient, but not always those of about 10%.", "At Hf1, Hf2, C and N, a coarser mesh of k-points may change the gradient by up to a quarter, or by 0.04 × 10²¹ V/m² where it is small."]}, "run_times": {"this_property": ["r²SCAN single point with electric field gradients, 2 runs (8 atoms): 15 s (1,800 k-points) and 26 s (3,528 k-points) on 16 vCPUs (AMD EPYC).", "r²SCAN single point (8 atoms, 900 k-points): 29 s on 4 vCPUs (AMD EPYC).", "Together these used 13 vCPU-minutes."]}}